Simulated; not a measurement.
{"formula": "NaInSnS4", "space_group": "I-4", "property": "point defect", "of": {"defect": "F on S's site"}, "method": {"name": "HSE06 supercell at one k-point, with the atoms held where r²SCAN+rVV10 left them after a search in PBEsol, and corrected for its size", "program": "VASP 6.6.1, with our DFT code for the band gap and the permittivities, and pydefect 0.10.1 for the correction"}, "notes": ["Charges from +1 to −3 were calculated, in a supercell of 56 atoms whose images lie 12.8 Å apart. There, at one mean-value k-point, away from Γ, VASP relaxed 20 defect structures with PBEsol, and then, with r²SCAN+rVV10, the best at each charge that the defect held. A relaxation stops, often at its first step in the second functional, once it is predicted to gain under 4 meV more in the first or 8 meV in the second, and that gain is counted. One that runs out of steps may have up to 50 meV left. The size correction (after Kumagai and Oba) uses a static permittivity of 7.5 to 9.8 by axis.", "Only the nearest neighbours are listed, so longer bonds may be left out.", "The remaining notes are on the crystal's structure and ground state.", "The gap in r²SCAN+rVV10 is typically 20 to 30% too narrow, by our tests."], "caution": "Some of these results are doubtful; see the notes after them.", "values": {"host_band_gap_eV": 3.17, "stable_charges": [1, -1], "further_charges_may_be_stable": true, "transition_levels": [{"charges": "+1/-1", "above_valence_band_eV": 2.21, "below_conduction_band_eV": 0.96}]}, "structure": {"cell": {"a": 6.399, "c": 8.996}, "sites": [["Na", "2a", 0, 0, 0], ["In", "2c", 0, 0.5, 0.25], ["Sn", "2b", 0, 0, 0.5], ["S", "8g", 0.2242, 0.2227, 0.3563]], "relaxed_in": "r²SCAN+rVV10", "starting_structure": "a calculated one from the Alexandria database"}, "ground_state": {"method": "r²SCAN+rVV10", "program": "our DFT code", "energy_above_hull_meV_per_atom": 81, "magnetic_order": "none"}, "notes_on_the_results": {"notes": ["VASP then ran HSE06 on five of the defect's structures and on the perfect cell, with the atoms held. Those are the states that were stable in r²SCAN or might become so, and the hybrid hasn't tested any other charge. The valence-band top is the perfect cell's highest level, moved by r²SCAN's step from its k-point to the true top, and the gap of 3.2 eV is HSE06's by our DFT code. These values leave out spin–orbit coupling, which hardly changes the ground state's gap.", "As the Fermi level rises through the gap, the defect's charge goes from +1 to −1. (+1/−1) lies 2.21 eV above the valence-band top and 0.96 eV below the conduction-band bottom. It takes more than one electron at once, but there the charge 0 lies 0.10 eV higher, so near that a negative U isn't shown.", "Counting from the valence-band top, the study from r²SCAN+rVV10's energies, in the same gap, has (+1/−1) at 2.09 eV.", "At a charge of +1, it has 1 Sn at 2.12 Å, 1 In at 2.25 Å and 1 Na at 2.85 Å, where S had 1 Sn at 2.40 Å, 1 In at 2.47 Å and 1 Na at 2.82 Å, and lies 0.8 Å off the site. At a charge of −1, it has 1 Na at 2.15 Å, 1 Sn at 2.25 Å and 1 In at 2.33 Å, where S had 1 Sn at 2.40 Å, 1 In at 2.47 Å and 1 Na at 2.82 Å (of which 1 In is now 3.32 Å away), and lies 1.6 Å off the site.", "At a charge of +1, −1 and −3 at least one starting structure didn't settle, or rearranged the whole cell, and is left out.", "HSE06 often makes so wide a gap too narrow, by a few tenths of an eV or, in the widest, by over 2 eV, so levels may lie further from one edge or both than is given, and one just inside the true gap may be missed.", "The remaining notes are on the crystal's structure and ground state.", "The crystal lies 81 meV per atom above another structure of this formula, one from our own calculations in space group P2/m."], "on_the_method": {"known_error": "Twenty donors' levels were 0.13 eV from measured ones on average, but the eight deeper than 0.1 eV were 0.3 off and the worst 1.2."}}, "run_times": {"this_property": ["Our DFT code, r²SCAN single point, 2 runs (7 atoms): 8 s (4×4×4 k-mesh) and 12 s (192 k-points) on 4 vCPUs (Intel Xeon).", "Our DFT code, r²SCAN single point with band energies, 3 runs (7 atoms): from 6 s (4×4×4 k-mesh, bands at 3 k-points) to 17 s (4×4×4 k-mesh, bands at 75 k-points) on 4 vCPUs (Intel Xeon), summing to 31 s.", "Our DFT code, HSE06 single point with band energies (7 atoms, 4×4×4 k-mesh, bands at 2 k-points): 33 s on 16 vCPUs (Intel Xeon).", "Our DFT code, r²SCAN DFPT Γ-point phonons, permittivity and Born charges with their ground state (7 atoms, 75 k-points, further k-points of its own for the field's response): 21 s on 16 vCPUs (Intel Xeon).", "pydefect, finite-size charge corrections, 25 runs: 1 to 3 s each on 4 vCPUs, summing to 55 s.", "Its runs, timed or not, include those on the perfect crystal, and the semilocal search for the defect's structures."]}}